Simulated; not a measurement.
{"formula": "DyMnO3", "space_group": "Pnma", "property": "effective masses", "method": {"name": "r²SCAN+U without spin–orbit coupling or phonons, as the bare bands' conductivity masses, averaged over each edge's carriers at 300 K", "program": "Our DFT code and BoltzTraP2 26.3.1", "known_error": "We have no test on magnets, whose masses depend strongly on the functional and the U."}, "notes": ["A carrier's mass is the harmonic mean over directions.", "The distance to the next band is the least at one k-point, among the states within 0.1 eV of the edge.", "A density-of-states mass is that of one band with both spins which would hold as many carriers.", "Real 4f levels, which are left out, can lie within the gap, and then take the place of a band edge.", "The moments are held in their order, which a real crystal may have lost at 300 K. Another order, even of nearly the same energy, can halve or double a heavy mass.", "These masses can depend strongly on the U, and with the same U two codes differed by a quarter in one of our tests. Real carriers in such a crystal may hop as small polarons, which are left out.", "Coordinates of k are in the reciprocal axes of the conventional cell.", "The remaining notes are on the crystal's structure and ground state.", "Dy is calculated as trivalent, with its 4f electrons held in the core, so their moment and levels are left out. Its PAW file is pslibrary's, regenerated with an added f projector that was set by agreement with VASP.", "In our tests on oxides, the gap in r²SCAN with a U missed measured ones by 0.5 eV on average, and was about as often too wide as too narrow.", "r²SCAN+U can choose the wrong magnetic order, or give one to a crystal that really has none."], "caution": "Some of these results are doubtful; see the notes after them.", "values": {"electron_mass_mₑ": 1.5, "electron_masses_by_direction_mₑ": {"along b": 0.7, "along a": 3.7, "along c": 4.0}, "electron_density_of_states_mass_mₑ": 2.1, "effective_density_of_conduction_states_at_300_K_per_cm3": 7.6e+19, "conduction_bottom_at": "near k = (0, 0, 0.21)", "distance_to_the_next_conduction_band_of_its_spin_eV": 0.43, "distance_to_the_conduction_bottom_of_the_other_spin_eV": 1.9, "hole_mass_mₑ": 2.6, "hole_masses_by_direction_mₑ": {"along b": 1.9, "along a": 2.6, "along c": 4.5}, "hole_density_of_states_mass_mₑ": 2.7, "effective_density_of_valence_states_at_300_K_per_cm3": 1.1e+20, "valence_top_at": "near k = (0, 0, 0.21)", "distance_to_the_next_valence_band_of_its_spin_eV": 0.55, "distance_to_the_valence_top_of_the_other_spin_eV": 1.71}, "structure": {"cell": {"a": 5.83, "b": 7.379, "c": 5.264}, "sites": [["Dy", "4c", 0.0841, 0.25, 0.4814], ["Mn", "4a", 0, 0, 0], ["O", "4c", 0.4609, 0.25, 0.6152], ["O", "8d", 0.1733, 0.5546, 0.7014]], "relaxed_in": "r²SCAN+U (U = 1.7 eV on Mn)", "starting_structure": "a measured one from the Crystallography Open Database"}, "ground_state": {"method": "r²SCAN+U", "program": "our DFT code", "energy_above_hull_meV_per_atom": 0, "magnetic_order_without_4f_moments": "ferromagnetic"}, "notes_on_the_results": {"notes": ["The gap of these bands, 0.53 eV, is well under HSE06's, 1.91, but HSE06 can overstate the gaps of such compounds, so either may be the nearer.", "The real crystal may be a metal, without these band edges.", "The remaining notes are on the crystal's structure and ground state.", "The gap depends on the magnetic order: on the k-points of the final runs in r²SCAN+U, an order with opposed spins at +4.0 meV per Mn has a gap about 0.9 eV wider than the given order's."]}, "run_times": {"this_property": ["Our DFT code, r²SCAN+U single point with band energies, 7 runs (20 atoms, 192 k-points, spin-polarised): from 17 s (bands at 2 k-points) to 65 s (bands at 264 k-points) on 16 vCPUs (AMD EPYC), summing to 4.6 min.", "BoltzTraP2, band interpolation and Boltzmann transport (20 atoms, 4 bands, 566 irreducible k-points): 24 s on 4 vCPUs (AMD EPYC).", "Together these used 76 vCPU-minutes."]}}